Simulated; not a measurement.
{"formula": "AgAu8Ge2", "space_group": "C2/m", "property": "orbital make-up of the electronic states", "method": {"name": "r²SCAN, with Löwdin's projections of the states", "program": "our DFT code", "known_error": "In our tests on 61 crystals, our DFT code and VASP agreed within 0.05 eV on a centre and 1 point on a share nine times in ten, but another choice of orbitals often changes a share by 10 to 60% of itself, and typically moves a centre by 0.1 eV, or by 0.3 for an early metal's d and 0.7 for a metal's p."}, "notes": ["Our DFT code projects the states on free atoms' orbitals, made orthogonal by Löwdin's method, and our own script averages over energy, so counts and shares are approximate.", "A shell's centre is the mean energy of the middle 80% of its filled states, over all its element's atoms, and its marks are the means around their 10% and 90% points. Its count includes its share of the bonds, so a formally empty shell has one too.", "Energies are from the Fermi level, and states are counted down to −12 eV, or −17 for Ge 4s and Ge 4p. A shell may have gaps between its marks, so its centre is a mean and needn't be a level. Weight in a distant band can pull a mark far out, and the centre too.", "Densities of states are of both spins, and are converged to about 5%, except beside narrow peaks and in dips. Those at the Fermi level are averaged over about 0.1 eV, so beside a steep edge they take in its tail.", "These states are calculated without spin–orbit coupling, which would split Au 5d."], "caution": "Some of these results are doubtful; see the notes after them.", "structure": {"cell": {"a": 16.364, "b": 4.13, "c": 6.34, "beta": 110.31}, "sites": [["Ag", "2a", 0, 0, 0], ["Au", "4i", 0.0931, 0, 0.4815], ["Au", "4i", 0.1811, 0, 0.9722], ["Au", "4i", 0.3692, 0, 0.7886], ["Au", "4i", 0.4565, 0, 0.2602], ["Ge", "4i", 0.3044, 0, 0.3467]], "relaxed_in": "r²SCAN", "starting_structure": "a calculated one from the Alexandria database"}, "values": {"filled_shells": {"Ag 4d": {"electrons_per_atom": 9.9, "centre_eV": -4.54, "lower_mark_eV": -6.3, "upper_mark_eV": -2.9}, "Au 5d": {"electrons_per_atom": 9.7, "centre_eV": -4.6, "lower_mark_eV": -6.4, "upper_mark_eV": -2.8}, "Ge 4s": {"electrons_per_atom": 1.7, "centre_eV": -8.47, "lower_mark_eV": -10.9, "upper_mark_eV": -1.7}, "Ge 4p": {"electrons_per_atom": 2.8, "centre_eV": -4.07, "lower_mark_eV": -7.3, "upper_mark_eV": -0.6}}, "states_at_the_fermi_level_per_eV_per_atom": 0.3, "mean_states_per_eV_per_atom_in_ranges_from_the_fermi_level": {"−1.5 to 0 eV": 0.31, "−0.3 to 0 eV": 0.33, "0 to 0.3 eV": 0.3, "0 to 1.5 eV": 0.32}, "shares_at_the_fermi_level_percent": {"Ge 4p": 31, "Au 5d": 23, "Ge 4s": 4, "Ag 4d": 1, "the rest": 41}, "states_at_the_fermi_level_per_eV_per_atom_of_its_element": {"Ag 4d": 0.045, "Au 5d": 0.095, "Ge 4s": 0.07, "Ge 4p": 0.5}}, "ground_state": {"method": "r²SCAN", "program": "our DFT code", "energy_above_hull_meV_per_atom": 96, "magnetic_order": "none"}, "notes_on_the_results": {"notes": ["Within 1.5 eV of the Fermi level the density of states, per eV and atom and averaged over about 0.1 eV, is highest (0.37) at +0.55 eV. Within 1.5 eV of the Fermi level it is lowest (0.28) at +0.90 eV.", "The rest of the states lies in shells that aren't named, such as most elements' outer s, or in no orbital, as between the atoms. At the Fermi level it is so large that the named shells are a poor description. Most metals' empty p shells aren't projected on, so their neighbours' counts and shares take in part of that weight."]}, "run_times": {"this_property": ["Our DFT code, r²SCAN single point with density of states (11 atoms, 486 k-points, 3,179-point k-mesh for the density of states): 1.7 min on 16 vCPUs (AMD EPYC)."]}}